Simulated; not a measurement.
{"formula": "Ba4Zn4Al", "space_group": "P4_2/n", "property": "relaxed structure and formation energy", "method": {"name": "r²SCAN", "program": "dft", "known_error": "On alloys and other crystals with few anions or none in our tests, it missed measured formation enthalpies by 0.05 eV per atom and volumes by 1.5% on average. Its competing phases and elements may have used any of our builds. Put on one zero, their energies agreed within 0.13 meV per atom in nine of ten, but about one magnetic run in fifty ended in another state."}, "notes": ["A learned potential took the relaxation's first steps, and DFT finished it. No distortion of lower symmetry was looked for, except any that an order of spins or orbitals brings, so the crystal may be unstable against one.", "The hull is built from a list of measured and predicted phases of these elements, in the same method. Most of those were relaxed by a learned potential and then loosely by DFT, which in a few left the potential's cell as it was.", "The states at the Fermi level are averaged over about 0.1 eV.", "The formation energy is relative to bcc Ba, hcp Zn and fcc Al.", "Our list of phases has no other structure of this formula, so none was compared."], "values": {"formation_energy_eV_per_atom": -0.124, "energy_above_hull_meV_per_atom": 98, "cohesive_energy_eV_per_atom": 2.08, "band_gap_eV": 0.0, "states_at_fermi_level_per_eV_per_atom": 0.87, "unenhanced_sommerfeld_coefficient_mJ_per_K2_per_mol_of_atoms": 2.05, "density_g_per_cm3": 4.63, "volume_Å3_per_atom": 33.41, "magnetic_order": "none", "dimensions_of_bonding": 3, "is_polar": false, "nearest_neighbours_Å": {"Zn–Al": 2.61, "Ba–Zn": 3.38}, "neighbours": {"Ba": "6 Zn at 3.38 to 3.77 Å, 1 Al at 3.59 Å and 4 Ba (1 at 3.65, 2 at 4.32 and 1 at 4.38 Å) [1 more Zn at 4.25 Å]", "Zn": "1 Al at 2.61 Å, 1 Zn at 2.77 Å (Al–Zn–Zn 135°) and 6 Ba at 3.38 to 3.77 Å", "Al": "4 Zn at 2.61 Å and 4 Ba at 3.59 Å"}, "lowest_mixture_of_other_formulas": [{"formula": "Ba2Zn3", "space_group": "Immm", "share_of_atoms": 0.667, "formation_energy_eV_per_atom": -0.215, "structure_is_from": "Alexandria"}, {"formula": "Ba4Al5", "space_group": "P6_3/mmc", "share_of_atoms": 0.2, "formation_energy_eV_per_atom": -0.292, "structure_is_from": "the Materials Project"}, {"formula": "Ba2Zn", "space_group": "I4/mmm", "share_of_atoms": 0.133, "formation_energy_eV_per_atom": -0.149, "structure_is_from": "the Materials Project"}], "energy_above_that_mixture_meV_per_atom": 98}, "structure": {"origin_choice": 2, "cell": {"a": 9.363, "c": 6.859}, "sites": [["Ba", "8g", 0.0273, 0.6789, 0.0992], ["Zn", "8g", 0.0256, 0.3741, 0.4003], ["Al", "2a", 0.25, 0.25, 0.25]], "relaxed_in": "r²SCAN", "before_relaxation": {"source": "a calculated one from the Alexandria database", "space_group": "P4_2/n", "origin_choice": 2, "cell": {"a": 9.508, "c": 6.83}, "sites": [["Ba", "8g", 0.0291, 0.6825, 0.1035], ["Zn", "8g", 0.0246, 0.3706, 0.3953], ["Al", "2a", 0.25, 0.25, 0.25]]}}, "notes_on_the_results": {"notes": ["No lower state came from starting with parallel or opposed spins."]}, "run_times": {"relaxation_and_ground_state": ["The learned potential PET-MAD, first guess at the structure, which DFT may not use (18 atoms): 12 s on 4 vCPUs (AMD EPYC).", "r²SCAN single point, 2 runs (18 atoms): 26 s (54 k-points, light settings) and 71 s (16 k-points, spin-polarised) on 4 vCPUs (Intel Xeon).", "r²SCAN single point, 10 runs: from 15 s (18 atoms, 144 k-points) to 59 s (18 atoms, 54 k-points, spin-polarised, light settings) on 16 vCPUs (Intel Xeon), summing to 5.0 min.", "r²SCAN relaxation (18 atoms, 72 k-points, 6 steps): 28 s on 16 vCPUs (Intel Xeon).", "r²SCAN single point with band energies (18 atoms, 72 k-points, bands at 76 k-points): 51 s on 16 vCPUs (Intel Xeon).", "Together these used 1.8 vCPU-hours."]}}